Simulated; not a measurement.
{"formula": "BeS", "space_group": "F-43m", "property": "point defect", "of": {"defect": "O on S's site"}, "method": {"name": "r²SCAN supercell at one k-point, searched from several starting structures in PBEsol, corrected for its size, and set against HSE06's band edges", "program": "VASP 6.6.1, with our DFT code for the band edges and the permittivity, and pydefect 0.10.1 for the correction", "known_error": "This sort of defect wasn't checked systematically, but donors' levels deeper than 0.1 eV were 0.4 eV from measured ones on average, and anion vacancies' 0.6 eV; formation energies were 0.5 eV off for Schottky and Frenkel pairs, nearly all in halides, and a like calculation of neutral oxygen vacancies was 0.8 eV off."}, "notes": ["O₂ is taken as no richer than at 1000 K and 1 bar, and all else is at 0 K.", "An electron that might trap itself beside it wasn't sought. Only the nearest neighbours are listed, so longer bonds may be left out. HSE06 often makes so wide a gap too narrow, by a few tenths of an eV or, in the widest, by over 2 eV, so levels may lie further from one edge or both than is given, and one just inside the true gap may be missed. The edges' error also passes into the formation energies of charged states, and of those with a shallow or localised carrier.", "The remaining notes are on the crystal's structure and ground state.", "The gap in r²SCAN is typically 20 to 30% too narrow, by our tests."], "caution": "Some of these results are doubtful; see the notes after them.", "structure": {"cell": {"a": 4.869}, "sites": [["Be", "4a", 0, 0, 0], ["S", "4c", 0.25, 0.25, 0.25]], "relaxed_in": "r²SCAN", "starting_structure": "a measured one from the Crystallography Open Database"}, "values": {"host_band_gap_eV": 4.09, "stable_charges": [0], "transition_levels": [], "formation_energy_with_fermi_level_at_valence_band_top_eV": {"0": 1.8, "-1": 6.34}, "formation_energy_with_fermi_level_in_mid_gap_eV": 1.8, "growth_for_these_energies": {"favours_the_defect": "most", "chemical_potentials_from_elements_at_0_K_eV": {"O": -3.51, "S": 0.0}, "in_equilibrium_with": ["solid BeO from the Materials Project"]}}, "ground_state": {"method": "r²SCAN", "program": "our DFT code", "energy_above_hull_meV_per_atom": 0, "magnetic_order": "none"}, "notes_on_the_results": {"notes": ["Charges from +2 to −2 were calculated, in a supercell of 54 atoms whose images lie 10.3 Å apart. There, at one mean-value k-point, away from Γ, VASP relaxed 16 defect structures with PBEsol, and then, with r²SCAN, the best at each charge that the defect held. A relaxation stops, often at its first step in the second functional, once it is predicted to gain under 4 meV more in the first or 8 meV in the second, and that gain is counted. One that runs out of steps may have up to 50 meV left. The size correction (after Kumagai and Oba) uses a static permittivity of 7.1.", "Aligned by the mean electrostatic potential, HSE06's valence-band top lies 0.45 eV below r²SCAN's, and its conduction-band bottom 0.05 eV above r²SCAN's, whose gap is 3.60 eV with the supercell's settings. Unless it is said below, a deep level stays put while those edges move, so its depth changes by that edge's shift.", "The defect is neutral at every Fermi level, with no level in the gap. No negative state was found to be stable in the gap (though the crossing (0/−1) lies only 0.46 eV inside the conduction band).", "At a charge of 0, it has 4 Be at 1.77 to 1.81 Å, where S had 4 Be at 2.11 Å.", "With the Fermi level at the valence-band top, the formation energy is 3.95 eV at a charge of +2 and 11.03 eV at −2. By these runs those charges are never stable, and in a larger cell the defect may not keep them."]}, "run_times": {"this_property": ["Our DFT code, r²SCAN single point (2 atoms, 7×7×7 k-mesh): 1 s on 4 vCPUs (Intel Xeon).", "Our DFT code, HSE06 single point with band energies (2 atoms, 6×6×6 k-mesh, bands at 2 k-points): 3 s on 16 vCPUs (AMD EPYC).", "Our DFT code, r²SCAN single point with band energies (2 atoms, 9×9×9 k-mesh, bands at 4 k-points): 2 s on 4 vCPUs (AMD EPYC).", "Our DFT code, r²SCAN DFPT Γ-point phonons, permittivity and Born charges with their ground state (2 atoms, 7×7×7 k-mesh, 8×8×8 k-mesh for the field's response in a reduced basis): 19 s on 4 vCPUs (AMD EPYC).", "pydefect, finite-size charge corrections, 17 runs: 2 to 3 s each on 4 vCPUs (AMD EPYC), summing to 45 s.", "Its runs, timed or not, include those on the perfect crystal, and any on an element, but not those behind its hull of competing phases."]}}